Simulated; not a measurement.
{"formula": "Hf3Fe2Au", "space_group": "P4/mmm", "property": "Mössbauer parameters", "of": {"nucleus": "197Au"}, "method": {"name": "r²SCAN", "program": "dft", "known_error": "Those of linear gold(I) were 11 to 38% too small, and those of square-planar gold(III) up to 1.9 mm/s off, most of all where the measured one is near zero. These runs use the DFT code's usual PAW data, as the ground state did."}, "notes": ["The hyperfine field rests on the calculated magnetic order, leaves out its orbital and dipolar parts, which can be as large, and isn't given as a value. It has hardly been tested at this nucleus, and may be several times off.", "Spin–orbit coupling is left out, which can move the gradients at and beside Hf and Au. In our tests it moved some heavy elements' by next to nothing, and Bi's in Bi₂Se₃ by over half.", "The gradients are those of the magnetic state, whose order, uneven filling of the orbitals or slight distortion can give a site a gradient or an asymmetry that the structure's symmetry forbids.", "The line was fitted to shifts from −1.47 to +2.45 mm/s, so one outside that range may be further off.", "The remaining notes are on the crystal's structure and ground state.", "r²SCAN puts the magnetic metals Cr, Fe and Co too low in energy beside many of their compounds, so one that has been made can seem unstable, most of all where that element is among its competing phases.", "r²SCAN can give a metal moments that are too large, or that the real one lacks, and can choose the wrong order."], "structure": {"cell": {"a": 3.197, "c": 10.014}, "sites": [["Hf", "1a", 0, 0, 0], ["Hf", "2g", 0, 0, 0.3098], ["Fe", "2h", 0.5, 0.5, 0.1622], ["Au", "1d", 0.5, 0.5, 0.5]], "relaxed_in": "r²SCAN", "starting_structure": "a calculated one from the Alexandria database"}, "values": {"sites": {"Au": {"isomer_shift_mm_per_s": null, "quadrupole_splitting_mm_per_s": -2.09, "Vzz_1e21_V_per_m2": -19.7, "asymmetry": 0, "Vzz_axis": "along c", "contact_hyperfine_field_T": null}}}, "ground_state": {"method": "r²SCAN", "program": "dft", "energy_above_hull_meV_per_atom": 91, "magnetic_order": "antiferromagnetic"}, "notes_on_the_results": {"notes": ["The parameters are for atoms at rest. Velocities are for the γ ray of 77.3 keV. The splitting has the sign of eQVzz, for the ground level's tabulated quadrupole moment Q of +547 mb (Stone, IAEA, INDC(NDS)-0833, 2021).", "At Au the isomer shift comes out as +5.29 mm/s.", "At Au the calculation gives a contact hyperfine field of zero.", "By Löwdin's projections in the DFT code, Au's d orbitals hold 9.53 electrons, and dxy + dx²−y² − (dxz + dyz)/2 − dz² is +0.02, with z along the axis of Vzz. These counts move charge from anions to cations, so they compare only between sites with like neighbours, and to about 0.03 electron. A positive imbalance makes Vzz more positive, but uneven p orbitals, which aren't counted, often outweigh it.", "The isomer shift is against a source in Pt, from the density at the nucleus by a straight line that is fitted to the measured shifts of 12 sites. It misses those by nearly a fifth of their range, so the shift isn't given as a value."]}, "run_times": {"this_property": ["r²SCAN single point with electric field gradients (12 atoms, 900 k-points, spin-polarised): 1.7 min on 16 vCPUs (Intel Xeon).", "r²SCAN single point with electric field gradients on a coarser k-mesh as a check (12 atoms, 484 k-points, spin-polarised): 2.1 min on 4 vCPUs (Intel Xeon).", "r²SCAN single point (12 atoms, 484 k-points, spin-polarised): 38 s on 16 vCPUs (AMD EPYC).", "Together these used 46 vCPU-minutes."]}}